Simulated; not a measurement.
{"formula": "SrFe12O19", "space_group": "P6_3/mmc", "property": "the optical frequencies, with the atoms that move in each", "method": {"name": "lattice dynamics at Γ, starting from the crystal as relaxed in HSE06", "program": "our DFT code", "as_run": ["Our DFT code calculated the vibrations at Γ by perturbation theory in HSE06, for the relaxed crystal, in its magnetic order. The force constants come from a coarser k-mesh than usual, on which soft polar vibrations come out too soft."], "in_general": "The harmonic frequencies at the zone centre of the primitive cell are calculated in the ground state's own method and magnetic order, for a metal or an insulator. They leave out the longitudinal shift, anharmonicity and the rest of the zone, so they can't show that a crystal is stable. Against 15 or more crystals' measurements, r²SCAN's and HSE06's highest frequency was typically 2 or 3% off, more if soft. Our DFT code gives the force constants, or VASP the forces on displaced atoms, from which our own scripts take them. The scripts impose the crystal's symmetry and the acoustic sum rule, and find the modes."}, "notes": ["Our DFT code calculated the vibrations at Γ by perturbation theory in HSE06, for the relaxed crystal, in its magnetic order. The force constants come from a coarser k-mesh than usual, on which soft polar vibrations come out too soft."], "caution": "Some of these results are doubtful; see the notes after them.", "values": {"lowest_optical_vibration_at_Γ_in_cm⁻¹": null, "highest_vibration_at_Γ_without_the_longitudinal_shift_in_cm⁻¹": null}, "structure": {"cell": {"a": 5.879, "c": 23.03}, "sites": [["Sr", "2c", "1/3", "2/3", 0.25], ["Fe", "2a", 0, 0, 0], ["Fe", "2b", 0, 0, 0.25], ["Fe", "4f", "1/3", "2/3", 0.527], ["Fe", "4f", "1/3", "2/3", 0.6908], ["Fe", "12k", 0.1689, 0.3378, 0.1091], ["O", "4e", 0, 0, 0.1513], ["O", "4f", "1/3", "2/3", 0.0552], ["O", "6h", 0.8185, 0.637, 0.25], ["O", "12k", 0.1571, 0.3142, 0.5523], ["O", "12k", 0.4959, 0.9918, 0.151]], "relaxed_in": "HSE06", "starting_structure": "a measured one from the Crystallography Open Database"}, "notes_on_the_results": {"notes": ["This tool's values are printed only as calculated, and are too unsure to count as results. It has a soft vibration that may be polar, which may need a finer k-mesh than is used for a cell of this size.", "Optical vibrations at Γ in cm⁻¹, each with the element that has the largest share of its kinetic energy: 26i (84% Fe), 31 (73% Fe), 48 (×2, 70% Fe), 50 (×2, 63% Sr), 59 (×2, 87% Sr), 70 (×2, 43% Fe), 86 (×2, 73% Fe), 87 (70% O), 87 (70% O), 96 (70% Fe), 100 (77% Sr), 100 (62% Sr), 118 (×2, 75% Fe), 124 (91% Fe), 124 (91% Fe), 133 (×2, 87% Fe), 137 (74% Fe), 140 (61% Fe), 140 (61% Fe), 151 (×2, 57% Fe), 161 (×2, 78% Fe), 162 (×2, 66% Fe), 166 (×2, 80% Fe), 168 (×2, 84% Fe), 172 (×2, 86% Fe), 183 (×2, 92% Fe), 183 (×2, 94% Fe), 188 (76% Fe), 197 (84% Fe), 209 (×2, 52% O), 210 (86% Fe), 212 (×2, 56% O), 214 (×2, 67% Fe), 215 (89% Fe), 215 (×2, 75% Fe), 217 (85% Fe), 221 (79% Fe), 233 (×2, 73% O), 234 (×2, 59% O), 236 (×2, 78% Fe), 261 (75% Fe), 261 (×2, 69% Fe), 267 (×2, 68% Fe), 273 (100% O), 273 (100% O), 280 (×2, 84% O), 280 (×2, 89% O), 281 (×2, 90% O), 284 (×2, 75% O), 293 (50% O), 299 (×2, 79% Fe), 303 (79% Fe), 315 (100% O), 315 (100% O), 318 (×2, 62% O), 319 (67% Fe), 321 (×2, 70% O), 322 (×2, 70% Fe), 326 (62% O), 337 (87% Fe), 339 (60% Fe), 342 (×2, 70% Fe), 346 (74% Fe), 356 (×2, 65% O), 357 (55% O), 357 (59% O), 359 (×2, 52% Fe), 360 (×2, 95% O), 364 (×2, 86% Fe), 385 (×2, 89% O), 389 (×2, 90% O), 391 (×2, 91% O), 398 (×2, 92% O), 408 (55% O), 415 (62% O), 417 (53% O), 424 (×2, 88% O), 425 (×2, 87% O), 425 (×2, 88% O), 426 (×2, 87% O), 431 (52% Fe), 444 (91% O), 444 (91% O), 445 (92% O), 445 (92% O), 457 (×2, 84% O), 457 (×2, 85% O), 458 (×2, 92% O), 458 (×2, 92% O), 460 (62% O), 470 (76% O), 473 (63% O), 482 (63% O), 493 (84% O), 500 (82% O), 513 (91% O), 513 (93% O), 525 (83% O), 533 (×2, 90% O), 533 (×2, 89% O), 534 (×2, 90% O), 534 (×2, 89% O), 546 (×2, 87% O), 546 (×2, 89% O), 546 (×2, 87% O), 548 (×2, 89% O), 581 (×2, 81% O), 582 (×2, 81% O), 612 (85% O), 619 (×2, 95% O), 621 (×2, 96% O), 622 (×2, 96% O), 623 (×2, 97% O), 624 (89% O), 625 (89% O), 680 (97% O), 681 (99% O), 683 (80% O), 700 (91% O), 702 (93% O), 705 (92% O), 707 (93% O), 710 (98% O), 713 (97% O), 745 (99% O), 745 (99% O). In a polar crystal these are the transverse frequencies.", "The lowest frequency is too near zero to tell whether the crystal would distort, since for such a vibration a real one under 60 cm⁻¹ can't be told from an imaginary one.", "By site, the lowest vibration's kinetic energy is 83% Fe2 and 12% Sr.", "With an imaginary vibration, no element's frequency in step with its copies is given, nor the root mean square of all."]}, "run_times": {"this_calculation": ["Our DFT code, HSE06 DFPT Γ-point phonons with their ground state (64 atoms, 9 k-points, spin-polarised): 2.2 h on 32 vCPUs (AMD EPYC)."]}}